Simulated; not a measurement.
{"formula": "In4Sn3O12", "space_group": "P1", "property": "spin–orbit splittings at the band edges", "method": {"name": "r²SCAN with spin–orbit coupling", "program": "dft", "known_error": "In our tests on 11 semiconductors with no atom heavier than tellurium, r²SCAN's split-off energies were typically 5% under the measured ones (in Carrier and Wei, arXiv:cond-mat/0403409), while its gaps are usually too narrow, and its spin splittings have had only one test against measurement (Sakano et al., arXiv:1205.3005)."}, "notes": ["The bands, and so the gap, were made self-consistent with spin–orbit coupling, with no atom moved.", "Coordinates of k are in the reciprocal axes of the conventional cell.", "The remaining notes are on the crystal's structure and ground state.", "The gap of an oxide of Zn, Cd, In or tetravalent Sn in r²SCAN is often half the real one."], "structure": {"cell": {"a": 6.214, "b": 6.28, "c": 12.418, "alpha": 99.69, "beta": 99.26, "gamma": 99.4}, "sites": [["In", "1a", 0, 0, 0], ["In", "1a", 0.0014, 0.0001, 0.5053], ["In", "1a", 0.0874, 0.2599, 0.2806], ["In", "1a", 0.2528, 0.5538, 0.0445], ["In", "1a", 0.5366, 0.1795, 0.6495], ["In", "1a", 0.7051, 0.4706, 0.9129], ["In", "1a", 0.7098, 0.4728, 0.4164], ["In", "1a", 0.79, 0.7312, 0.6952], ["Sn", "1a", 0.0821, 0.2639, 0.7804], ["Sn", "1a", 0.2546, 0.5438, 0.5466], ["Sn", "1a", 0.3961, 0.8681, 0.8461], ["Sn", "1a", 0.3989, 0.8659, 0.3477], ["Sn", "1a", 0.5314, 0.1893, 0.147], ["Sn", "1a", 0.7909, 0.7311, 0.1917], ["O", "1a", 0.0806, 0.9118, 0.2917], ["O", "1a", 0.0861, 0.9382, 0.8072], ["O", "1a", 0.2168, 0.2991, 0.6443], ["O", "1a", 0.2191, 0.2773, 0.1373], ["O", "1a", 0.2939, 0.5526, 0.8727], ["O", "1a", 0.2999, 0.5591, 0.3832], ["O", "1a", 0.3417, 0.9788, 0.5006], ["O", "1a", 0.3511, 0.9564, 0.01], ["O", "1a", 0.4379, 0.7722, 0.684], ["O", "1a", 0.4612, 0.7522, 0.1928], ["O", "1a", 0.4808, 0.1815, 0.8179], ["O", "1a", 0.4924, 0.1754, 0.3099], ["O", "1a", 0.5633, 0.452, 0.5561], ["O", "1a", 0.5738, 0.4406, 0.0571], ["O", "1a", 0.7076, 0.8056, 0.8861], ["O", "1a", 0.7156, 0.8106, 0.3901], ["O", "1a", 0.7977, 0.0399, 0.1412], ["O", "1a", 0.808, 0.4504, 0.2523], ["O", "1a", 0.8265, 0.0466, 0.6458], ["O", "1a", 0.8275, 0.4453, 0.7567], ["O", "1a", 0.9671, 0.6919, 0.0608], ["O", "1a", 0.9795, 0.2852, 0.9337], ["O", "1a", 0.9858, 0.6834, 0.5573], ["O", "1a", 0.9874, 0.2875, 0.4392]], "relaxed_in": "r²SCAN", "starting_structure": "a calculated one from the Materials Project"}, "values": {"r²SCAN_gap_without_the_coupling_eV": 1.8, "r²SCAN_gap_with_the_coupling_eV": 1.8, "valence_top_at": "near k = (−0.06, 0.48, 0.04)", "conduction_bottom_at": "Γ", "valence_spin_splitting_meV": 1, "valence_spin_splitting_coefficient_α_eV_Å": "under 0.05", "conduction_spin_splitting_meV": 0, "conduction_spin_splitting_coefficient_α_eV_Å": "under 0.05"}, "measured": ["Measured on In4Sn3O12 (phase not stated): optical gap 3.5 eV (film, 1e+21 carriers per cm³, 298 K, rough value, sputtered at room temperature, degenerate n-type, optical transmission)."], "ground_state": {"method": "r²SCAN", "program": "dft", "energy_above_hull_meV_per_atom": 39, "magnetic_order": "none"}, "notes_on_the_results": {"notes": ["Without the coupling, neither edge is a threefold level that lies clear of the other bands, so no split-off energy is given.", "Spins at the valence edge: the band's two branches lie 1.2 meV apart. The edge lies 0.071 Å⁻¹ from the zone-boundary point k = (0, 0.5, 0), where time reversal makes them meet, and under 1 meV higher than the band there. Near that point they have no splitting that is linear in k, or one with a coefficient under 0.05 eV Å. The fit gives about 0.016, which is too small to be resolved here.", "Spins at the conduction edge: the band's two branches lie within 1 meV of each other. Near Γ they have no splitting that is linear in k, or one with a coefficient under 0.05 eV Å."]}, "run_times": {"this_property": ["r²SCAN+SOC single point with band energies (38 atoms, 24 k-points, with a search for the band edges over many further k-points): 6.6 min on 16 vCPUs (AMD EPYC)."]}}